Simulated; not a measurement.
{"formula": "Pb4AlSb3O13", "space_group": "R3m", "property": "refractive index and optical absorption", "method": {"name": "r²SCAN by independent particles, moved to HSE06's gap, without excitons, local fields, phonons or spin–orbit coupling", "program": "dft", "known_error": "In our tests on 54 crystals with direct gaps over 1.2 eV, it missed the refractive index measured below the gap by 3% on average, while Abbe numbers were about a quarter too high, and absorption near the edge was often only half the measured."}, "notes": ["If p, d or f levels of Pb and Sb form a band edge, spin–orbit coupling mixes them, which can brighten a weak or forbidden transition, though not one that parity forbids, and can shrink the spread between polarisations.", "The onsets share the error of HSE06's gap. In our tests on 31 oxides and halides of Zn, Cd, Ga, In, Ge, Sn or Sb, HSE06's gap was nearly always narrower than the measured one, by 0.55 eV on average.", "The remaining notes are on the crystal's structure and ground state.", "The gap in r²SCAN is typically 20 to 30% too narrow, by our tests.", "With spin–orbit coupling a gap in r²SCAN is usually too narrow, so it needn't be nearer the real one than the gap without."], "caution": "Some of these results are doubtful; see the notes after them.", "structure": {"cell": {"a": 7.414, "c": 17.836}, "sites": [["Pb", "3a", 0, 0, 0], ["Pb", "9b", 0.1634, 0.8366, 0.8366], ["Al", "3a", 0, 0, 0.5015], ["Sb", "9b", 0.1662, 0.8338, 0.3359], ["O", "3a", 0, 0, 0.1271], ["O", "9b", 0.1265, 0.8735, 0.4416], ["O", "9b", 0.1323, 0.8677, 0.694], ["O", "9b", 0.203, 0.797, 0.9786], ["O", "9b", 0.2048, 0.7952, 0.2293]], "relaxed_in": "r²SCAN", "starting_structure": "a calculated one from the Materials Project"}, "values": {"refractive_index_at_long_wavelengths": 2.2, "electronic_permittivity": 4.84, "refractive_index_at_589_nm": 2.29, "refractive_index_at_589_nm_by_polarisation": {"across c": 2.28, "along c": 2.3}, "birefringence_at_long_wavelengths": 0.025, "birefringence_at_589_nm": 0.022, "abbe_number": null, "onset_of_direct_absorption_at_1_per_μm_eV": 3.07, "onset_above_band_gap_eV": 0.87, "onset_of_direct_absorption_at_10_per_μm_eV": 3.89, "direct_absorption_at_589_nm_per_μm": 0, "efficiency_of_an_ideal_solar_cell_0.5_μm_thick_by_direct_absorption_percent": 2.5}, "ground_state": {"method": "r²SCAN", "program": "dft", "energy_above_hull_meV_per_atom": 0, "magnetic_order": "none"}, "notes_on_the_results": {"notes": ["Every transition is moved up by 0.74 eV, which makes the least direct gap 2.95 eV, as in HSE06. The band gap in HSE06 is 2.21 eV, and without phonons nothing is absorbed between the two.", "The transition across r²SCAN's least direct gap, at Γ, is forbidden or nearly so: its Kane energy 2|p|²/m is under 0.01 eV. The first transition at that point whose mean Kane energy is 1 eV or more lies 0.12 eV higher.", "Some polarisation reaches 1 per μm at 3.07 eV, and at 3.26 eV all of them do, a spread of 0.19 eV. By axis, it is first reached at 3.07 eV across c and 3.26 eV along c.", "Up to 10 eV, the mean ε₂, smoothed by 0.1 eV, has peaks of 5.9 at 6.9 eV and 5.5 at 7.9 eV.", "The mean index rises by 0.0751 from 656 to 486 nm, for an Abbe number of 17.1, which doesn't count, since with phonons the crystal would absorb some of that light across its indirect gap.", "Sunlight (AM1.5G) offers 10.5 mA/cm² above the band gap of 2.21 eV, of which a film 500 nm thick on a mirror, with no reflection at its front, absorbs 1.5 by direct transitions. With only the radiative loss of a perfect absorber with that gap, a film's efficiency would be 2.5%. With so indirect a gap a real film also absorbs with a phonon's help, as silicon does, and could be far more efficient.", "Spin–orbit coupling, which is left out, narrows the least direct gap by 0.13 eV, and may move the onsets by as much."]}, "run_times": {"this_property": ["HSE06 single point with band energies (21 atoms, 50 k-points, bands at 2 k-points): 36 s on 16 vCPUs (AMD EPYC).", "r²SCAN single point with independent-particle optics (21 atoms, 4×4×4 k-mesh, 153 bands, k·p interpolation between the k-points): 73 s on 4 vCPUs (Intel Xeon).", "r²SCAN single point with independent-particle optics (21 atoms, 4×4×4 k-mesh, 1 k-point for the optics, 30 empty bands): 30 s on 4 vCPUs (Intel Xeon).", "Together these used 16 vCPU-minutes."]}}